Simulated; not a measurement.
{"formula": "Na4Cr2O8·3H2O", "space_group": "Fdd2", "property": "Bader charges", "method": {"name": "r²SCAN, with Bader's analysis of the density", "program": "our DFT code", "known_error": "In our tests on over 100 crystals, our DFT code's and VASP's mean charges of an element differed by 0.01 e in the median, and by about 0.3 e at most, in perchlorates, where our DFT code's match a calculation with all the electrons."}, "notes": ["Sites are numbered by element in the order of the structure's list, and are given only where an element's atoms differ by 0.05 e or more.", "A Bader charge is not an oxidation state: in a salt it's usually smaller, and in an alloy it also counts how the atoms share the space.", "Our own script averages the atoms' charges, and gives any maximum of the density on a bond between two like atoms of a non-metal or metalloid to those atoms.", "The remaining notes are on the crystal's structure and ground state.", "In a chromate or an alkali metal's vanadate, the gap in r²SCAN can be too wide, as four were by 15 to 23% in our tests."], "values": {"mean_charges_e": {"Na": 0.9, "Cr": 2.19, "O": -1.06, "H": 0.62}, "charges_of_unlike_sites_e": {"O1": -1.3, "O2": -0.95, "O3": -1.0, "O4": -1.26, "O5": -0.99, "O6": -1.0}, "mean_basin_volumes_Å3": {"Na": 8.6, "Cr": 7.1, "O": 17.5, "H": 1.9}}, "structure": {"cell": {"a": 8.596, "b": 34.828, "c": 6.742}, "sites": [["Na", "16b", 0.0428, 0.2463, 0], ["Na", "16b", 0.0883, 0.344, 0.8089], ["Cr", "16b", 0.0136, 0.0621, 0.0653], ["O", "8a", 0, 0, 0.525], ["O", "16b", 0.0544, 0.3941, 0.5657], ["O", "16b", 0.1033, 0.0535, 0.2772], ["O", "16b", 0.1131, 0.3972, 0.0451], ["O", "16b", 0.1171, 0.2176, 0.2916], ["O", "16b", 0.1108, 0.3072, 0.1323], ["H", "16b", 0.0269, 0.0214, 0.4352], ["H", "16b", 0.0641, 0.1647, 0.7313], ["H", "16b", 0.0761, 0.1354, 0.9013]], "relaxed_in": "r²SCAN", "starting_structure": "a calculated one from the Materials Project"}, "ground_state": {"method": "r²SCAN", "program": "our DFT code", "energy_above_hull_meV_per_atom": 0, "magnetic_order": "none"}, "run_times": {"this_property": ["Our DFT code, r²SCAN single point with Bader charges (46 atoms, 96 k-points): 36 s on 16 vCPUs (AMD EPYC)."]}}